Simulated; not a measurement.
{"formula": "BaAm2Si2S8", "space_group": "Cc", "property": "magnetic ground state among collinear orders", "method": {"name": "r²SCAN", "program": "dft", "known_error": "On compounds of Ce, Yb and the actinides in our tests, it told rightly whether a magnet has a net moment or is an antiferromagnet in 29 of 41, and gave moments to 30 of 43 that have no magnetic order."}, "notes": ["The moments are spins alone, and a site's is that within a sphere whose radius is about 0.4 of its atom's shortest bond.", "A label such as Am1 counts that element's sites, in the structure's order.", "The values with spin–orbit coupling rest on a further run, with no atom moved and the spins started along c. All the others leave it out.", "Nearly all the compounds of Am from which the hull is built are copies of like elements' compounds, so a missing competing phase is likelier than usual.", "A partly filled 5f shell has several states in r²SCAN, and a calculation can end in one that is up to 0.1 eV per atom above the lowest, with another gap and another ranking of the magnetic orders. In our tests against measurement, r²SCAN bound trivalent americium too weakly, by about 0.8 eV for each Am atom, and tetravalent by 0.4. So it can make americium divalent where it really isn't.", "The moments on americium are the spins alone, without the orbital moment. In trivalent americium, the usual kind, the orbital moment cancels the spin, so americium may really have no moment.", "r²SCAN puts the filled 5f levels of americium too high and the empty ones too low, so the real gap may be much wider than r²SCAN's."], "caution": "Some of these results are doubtful; see the notes after them.", "values": {"magnetic_order": "ferromagnetic", "kind_of_order_is_decided_in_this_method": true, "net_moment_μB_per_formula_unit": 12.0, "magnetisation_T": 0.43, "site_moments_μB": {"Am1": 5.88, "Am2": 5.89, "S1": -0.04, "S3": -0.03, "S4": -0.04, "S5": -0.05, "S6": -0.04, "S8": -0.05}, "with_spin_orbit": {"sizes_of_spin_moments_μB": {"Am": 5.67}, "net_spin_moment_μB_per_formula_unit": 11.68}, "without_it_on_the_same_k_points": {"sizes_of_spin_moments_μB": {"Am": 5.88}, "net_spin_moment_μB_per_formula_unit": 12.0}, "list_of_orders": [{"order": "parallel spins", "energy_meV_per_magnetic_atom": 0}, {"order": "spins opposed in 1/4 of the Am1–Am2 pairs at 4.81 Å, half of the Am1–Am1 pairs at 5.17 Å, half of the Am1–Am2 pairs at 5.41 Å, half of the Am2–Am2 pairs at 5.42 Å, none of the Am1–Am2 pairs at 5.51 Å and 1/4 at 5.55 Å", "energy_meV_per_magnetic_atom": 4.7}, {"order": "spins opposed in none of the Am1–Am2 pairs at 4.81 Å, none of the Am1–Am1 pairs at 5.17 Å, half of the Am1–Am2 pairs at 5.41 Å, all of the Am2–Am2 pairs at 5.42 Å, half of the Am1–Am2 pairs at 5.51 Å and none at 5.55 Å", "energy_meV_per_magnetic_atom": 4.8}, {"order": "spins opposed in all of the Am1–Am2 pairs at 4.81 Å, all of the Am1–Am1 pairs at 5.17 Å, none of the Am1–Am2 pairs at 5.41 Å, all of the Am2–Am2 pairs at 5.42 Å, all of the Am1–Am2 pairs at 5.51 Å and none at 5.55 Å", "energy_meV_per_magnetic_atom": 9.7}]}, "structure": {"cell": {"a": 15.538, "b": 9.305, "c": 10.174, "beta": 118.55}, "sites": [["Ba", "4a", 0, 0.0753, 0], ["Am", "4a", 0.1714, 0.449, 0.4805], ["Am", "4a", 0.3257, 0.1011, 0.9847], ["Si", "4a", 0.0867, 0.2701, 0.7171], ["Si", "4a", 0.2605, 0.2388, 0.2615], ["S", "4a", 0.0049, 0.4004, 0.7872], ["S", "4a", 0.0087, 0.2735, 0.4789], ["S", "4a", 0.1097, 0.0662, 0.8185], ["S", "4a", 0.1219, 0.3361, 0.182], ["S", "4a", 0.2328, 0.3486, 0.7939], ["S", "4a", 0.2617, 0.025, 0.1915], ["S", "4a", 0.326, 0.2381, 0.4988], ["S", "4a", 0.3313, 0.3624, 0.1621]], "relaxed_in": "r²SCAN", "starting_structure": "a guess, made by putting other elements into another crystal's structure, with its cell estimated from like compounds, by learned potentials and a fit to DFT's volumes"}, "ground_state": {"method": "r²SCAN", "program": "dft", "energy_above_hull_meV_per_atom": 16}, "notes_on_the_results": {"notes": ["By their coarse meshes of k-points, the list's energies can be several meV off.", "The pairs that S bridges at over 140° are Am–S–Am at 5.42 Å (143°) and 5.51 Å (145°).", "This is the lowest state found from 12 collinear starts. The list's distances and energies, per Am, are from rougher runs with fewer k-points, on the structure relaxed from parallel spins. With the full k-points, and relaxed only where that promised a gain, the best other state (spins opposed in none of the Am1–Am2 pairs at 4.81 Å, none of Am1–Am1 at 5.17 Å, half of Am1–Am2 at 5.41 Å, all of Am2–Am2 at 5.42 Å, half of Am1–Am2 at 5.51 Å and none at 5.55 Å) lies 4.8 meV per Am higher. The list leaves out further states, from +5.2 up."]}}